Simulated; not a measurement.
{"guest": "Ni", "face": "CsCl-type RuSi(110)", "about": "Ni in place of Si, from the face inwards. That bears on whether it gathers at the face of a growing film of RuSi, or is buried in it. The face was cut from the crystal with a = 2.93 Å, with Ru and Si outermost.", "method": "Plane-wave PAW DFT in VASP 6.6.1, with its usual datasets at 450 eV. rev-vdW-DF2 made the structures, from the proposals of the learned potential PET-MAD. RPBE, BEEF-vdW and r²SCAN+rVV10 are single points on those, with all lengths scaled to each one's own lattice. The face is an ideal one, in a small cell with no other defect, and energies are electronic unless they say otherwise. The slab is Ru36Si36, 10.4 Å thick with its lowest 24 atoms held, in a cell of 0.73 nm² by 23.9 Å. Its k-mesh is 3×3 for structures and 4×4 shifted for energies, which are extrapolated from a Gaussian smearing of 0.2 eV, and have a dipole correction. The slab's runs have no spin, and each state was tested for a magnet from one start in rev-vdW-DF2. Against rev-vdW-DF2's, lengths are +0.6% in RPBE, +0.3% in BEEF-vdW, -0.6% in r²SCAN+rVV10. The guest is counted from ferromagnetic solid Ni, and the atom that it replaces from solid Si, which needn't be in equilibrium with this compound.", "search": "One Si atom was replaced in each of 3 of its planes. At each site, PET-MAD relaxed 32 starts up to 1.5 Å off the site, and DFT the lowest one or two that stayed within 2.4 Å of it and left the other atoms on theirs. Any structure in which whole planes of the film had slid was set aside, even if lower, since these values are for the unfaulted film. The guest may be lower between the atoms, on top of the face, or where a neighbour has filled the site, none of which is sought here, and nor is any barrier.", "known_errors": ["Our check against measurements, mostly quoted ones, had only lone atoms in pure metals, with no halogen and only two on a lattice site. It added the interstitials' zero-point energies. For the deepest H's energy against the enthalpy of solution in the bulk, in 14 cases (H), rev-vdW-DF2 was off by a mean 0.11 eV (24% of their mean size), and by 21% in the changes between them, which met our mark. The first figure is 42% in RPBE, 52% in BEEF-vdW and 23% in r²SCAN+rVV10. For the face's state against the deepest, beside the enthalpy of segregation, in 15 cases (C, S, Si and H), rev-vdW-DF2 was off by a mean 0.29 eV (23% of their mean size), and by 56% in the changes between them, which missed our mark. The first figure is 25% in RPBE, 25% in BEEF-vdW and 30% in r²SCAN+rVV10. Those on a lattice site were off by 0.70 eV (50%) and 0.75 eV (79%), against measurements that we had marked beforehand as weak.", "In random samples, the differences between a case's states and tops moved by a mean 0.01 eV (1% of their mean size) and at most 0.10 eV, in 174 cases, with two more k-points each way in rev-vdW-DF2. Lone atoms' formation energies then moved by a mean 0.01 eV (1% of their mean size) and at most 0.14 eV, in 171 cases. The Bader charges' grid wasn't tested.", "Our DFT code, a second code with its own datasets, differed on the energies between states and tops by a mean 0.02 eV (1% of their mean size) and at most 0.14 eV, in 122 cases, and in r²SCAN+rVV10 by a mean 0.02 eV (1% of their mean size) and at most 0.15 eV, in 122 cases. It didn't repeat the formation energies.", "On lattice sites, a larger slab moved those differences in rev-vdW-DF2 by a mean 0.11 eV (13% of their mean size) and at most 0.53 eV, in 18 cases, and the formation energies by a mean 0.09 eV (5% of their mean size) and at most 0.59 eV, in 20 cases.", "Between the atoms, a larger slab moved those differences in rev-vdW-DF2 by a mean 0.08 eV (4% of their mean size) and at most 0.37 eV, in 9 cases, and the formation energies by a mean 0.05 eV (4% of their mean size) and at most 0.20 eV, in 9 cases.", "With three times the starts, on the same potential, 1 of 119 states and 1 of 15 tops were new or over 0.05 eV lower."], "sites": [{"site_under_the_outermost_atoms_Å": 0.0, "the_guest_lies": "in the site", "formation_energy_eV": {"rev-vdW-DF2": 1.7, "RPBE": 1.53, "BEEF-vdW": 1.5, "r²SCAN+rVV10": 1.84, "range": "0.34 eV, 21% of their mean size", "signs": "agree"}, "energy_over_that_at_4.2_Å_eV": {"rev-vdW-DF2": 0.3, "RPBE": 0.16, "BEEF-vdW": 0.16, "r²SCAN+rVV10": 0.37, "range": "0.21 eV, 85% of their mean size", "signs": "agree"}, "in_rev-vdW-DF2": {"move_off_the_site_Å": 0.02, "height_over_the_clean_face's_outermost_atoms_Å": 0.02, "nearest_neighbours_Å": {"Ru": [2.61, 2.61, 2.62, 2.62, 2.68, 2.68], "Si": [2.69, 2.69, 2.97, 2.97]}, "bader_charge_e": 0.04, "largest_move_of_a_film_atom_Å": 0.24, "it_and_its_neighbours_Å": "Ni 0.00 0.00 0.02; Ru -2.51 0.66 -0.20; Ru 2.51 -0.66 -0.20; Ru 1.56 2.10 -0.20; Ru -1.56 -2.10 -0.20; Ru 0.48 -1.38 -2.22; Ru -0.48 1.38 -2.22; Si 0.90 -2.54 0.01; Si -0.90 2.54 0.01; Si 1.95 0.69 -2.11; Si -1.95 -0.69 -2.11"}}, {"site_under_the_outermost_atoms_Å": 2.1, "the_guest_lies": "in the site", "formation_energy_eV": {"rev-vdW-DF2": 1.36, "RPBE": 1.34, "BEEF-vdW": 1.33, "r²SCAN+rVV10": 1.44, "range": "0.11 eV, 8% of their mean size", "signs": "agree"}, "energy_over_that_at_4.2_Å_eV": {"rev-vdW-DF2": -0.03, "RPBE": -0.03, "BEEF-vdW": -0.01, "r²SCAN+rVV10": -0.03, "range": "0.02 eV, of values near zero", "signs": "too near zero to tell"}, "in_rev-vdW-DF2": {"move_off_the_site_Å": 0.04, "height_over_the_clean_face's_outermost_atoms_Å": -2.14, "nearest_neighbours_Å": {"Ru": [2.47, 2.47, 2.56, 2.56, 2.57, 2.57, 2.59, 2.59], "Si": [2.88, 2.88, 2.88, 2.88, 2.89, 2.89]}, "bader_charge_e": 0.11, "largest_move_of_a_film_atom_Å": 0.11, "it_and_its_neighbours_Å": "Ni 0.00 0.00 -2.14; Ru 0.49 -1.41 -0.17; Ru -0.49 1.42 -0.17; Ru -2.46 0.71 -2.22; Ru 2.46 -0.71 -2.22; Ru 1.48 2.10 -2.22; Ru -1.48 -2.10 -2.22; Ru 0.49 -1.40 -4.27; Ru -0.49 1.40 -4.27; Si 1.92 0.67 -4.18; Si -1.92 -0.68 -4.18; Si -1.92 -0.67 -0.10; Si 1.92 0.67 -0.10; Si 0.96 -2.73 -2.13; Si -0.96 2.73 -2.13"}}, {"site_under_the_outermost_atoms_Å": 4.2, "the_guest_lies": "in the site", "formation_energy_eV": {"rev-vdW-DF2": 1.39, "RPBE": 1.37, "BEEF-vdW": 1.34, "r²SCAN+rVV10": 1.47, "range": "0.13 eV, 9% of their mean size", "signs": "agree"}, "in_rev-vdW-DF2": {"move_off_the_site_Å": 0.04, "height_over_the_clean_face's_outermost_atoms_Å": -4.25, "nearest_neighbours_Å": {"Ru": [2.53, 2.53, 2.56, 2.56, 2.57, 2.57, 2.57, 2.57], "Si": [2.86, 2.86, 2.88, 2.88, 2.93, 2.93]}, "bader_charge_e": 0.09, "largest_move_of_a_film_atom_Å": 0.06, "it_and_its_neighbours_Å": "Ni 0.00 0.00 -4.25; Ru -0.49 1.40 -2.21; Ru 0.49 -1.40 -2.21; Ru -0.49 1.40 -6.34; Ru 0.49 -1.40 -6.34; Ru 2.47 -0.69 -4.25; Ru -2.47 0.70 -4.25; Ru -1.50 -2.09 -4.24; Ru 1.50 2.10 -4.24; Si 1.92 0.68 -6.26; Si -1.92 -0.68 -6.26; Si -0.96 2.72 -4.23; Si 0.96 -2.72 -4.23; Si -1.92 -0.68 -2.15; Si 1.92 0.68 -2.15"}}], "run_times": ["rev-vdW-DF2 single points on a crystal at several volumes in VASP, 3 runs (1 to 2 atoms): 356 to 395 s each on 16 vCPUs (AMD EPYC).", "RPBE single points on a crystal at several volumes in VASP, 3 runs (1 to 2 atoms): 23 to 41 s each on 16 vCPUs (AMD EPYC).", "BEEF-vdW single points on a crystal at several volumes in VASP, 3 runs (1 to 2 atoms): 380 to 431 s each on 16 vCPUs (AMD EPYC).", "r²SCAN+rVV10 single points on a crystal at several volumes in VASP, 3 runs (1 to 2 atoms): 89 to 367 s each on 16 vCPUs (AMD EPYC).", "a search with the learned potential PET-MAD, 4 runs (72 atoms): 39 to 64 s each on 16 vCPUs (AMD EPYC, Intel Xeon).", "rev-vdW-DF2 relaxation of a slab in VASP, with the learned potential PET-MAD choosing the steps, 5 runs (72 atoms): 981 to 1,582 s each on 16 vCPUs (AMD EPYC, Intel Xeon).", "rev-vdW-DF2 single point on a slab in VASP, with Bader's charges by critic2, 4 runs (72 atoms): 657 to 2,774 s each on 16 vCPUs (AMD EPYC, Intel Xeon).", "RPBE, BEEF-vdW and r²SCAN+rVV10 single points on a slab in VASP, 4 runs (72 atoms): 2,565 to 4,519 s each on 16 vCPUs (AMD EPYC).", "rev-vdW-DF2 test for spin in VASP, 4 runs (72 atoms): 1,591 to 13,052 s each on 16 vCPUs (AMD EPYC, Intel Xeon)."]}